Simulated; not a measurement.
{"formula": "CaLaMg14", "space_group": "P-6m2", "property": "orbital make-up of the electronic states", "method": {"name": "r²SCAN, with Löwdin's projections of the states", "program": "our DFT code", "known_error": "In our tests on 61 crystals, our DFT code and VASP agreed within 0.05 eV on a centre and 1 point on a share nine times in ten, but another choice of orbitals often changes a share by 10 to 60% of itself, and typically moves a centre by 0.1 eV, or by 0.3 for an early metal's d and 0.7 for a metal's p."}, "notes": ["Our DFT code projects the states on free atoms' orbitals, made orthogonal by Löwdin's method, and our own script averages over energy, so counts and shares are approximate.", "A shell's centre is the mean energy of the middle 80% of its filled states, over all its element's atoms, and its marks are the means around their 10% and 90% points. Its count includes its share of the bonds, so a formally empty shell has one too.", "Energies are from the Fermi level, and states are counted down to −12 eV, or −17 for La 5d. A shell may have gaps between its marks, so its centre is a mean and needn't be a level. Weight in a distant band can pull a mark far out, and the centre too.", "Densities of states are of both spins, and are converged to about 5%, except beside narrow peaks and in dips. Those at the Fermi level are averaged over about 0.1 eV, so beside a steep edge they take in its tail.", "The empty d shell of Ca is projected on for the shares, and not for the counts.", "The d shells of Ca and La are wide enough to take in part of the neighbours' states, so their weight in the filled states and at the Fermi level can be too high.", "The f shell of La is empty in the free atom, so its count is mixed in from other states, and its weight in the filled states and at the Fermi level depends much on the projection."], "caution": "Some of these results are doubtful; see the notes after them.", "values": {"filled_shells": {"La 5d": {"electrons_per_atom": 3.8, "centre_eV": -1.23, "lower_mark_eV": -3.3, "upper_mark_eV": -0.3}, "La 4f": {"electrons_per_atom": 0.1, "centre_eV": -0.92, "lower_mark_eV": -2.4, "upper_mark_eV": -0.1}}, "states_at_the_fermi_level_per_eV_per_atom": 0.41, "mean_states_per_eV_per_atom_in_ranges_from_the_fermi_level": {"−1.5 to 0 eV": 0.5, "−0.3 to 0 eV": 0.39, "0 to 0.3 eV": 0.55, "0 to 1.5 eV": 0.56}, "shares_at_the_fermi_level_percent": {"La 5d": 18, "Ca 3d": 8, "La 4f": 1, "the rest": 73}, "states_at_the_fermi_level_per_eV_per_atom_of_its_element": {"Ca 3d": 0.54, "La 5d": 1.18, "La 4f": 0.08}}, "structure": {"cell": {"a": 6.688, "c": 10.405}, "sites": [["Ca", "1a", 0, 0, 0], ["La", "1b", 0, 0, 0.5], ["Mg", "2h", "1/3", "2/3", 0.2553], ["Mg", "3j", 0.5031, 0.4969, 0], ["Mg", "3k", 0.5074, 0.4926, 0.5], ["Mg", "6n", 0.8272, 0.1728, 0.2484]], "relaxed_in": "r²SCAN", "starting_structure": "a calculated one from the Alexandria database"}, "ground_state": {"method": "r²SCAN", "program": "our DFT code", "energy_above_hull_meV_per_atom": 100, "magnetic_order": "none"}, "notes_on_the_results": {"notes": ["Within 1.5 eV of the Fermi level the density of states, per eV and atom and averaged over about 0.1 eV, is highest (0.64) at +0.30 eV. Within 1.5 eV of the Fermi level it is lowest (0.39) at −0.05 eV.", "The rest of the states lies in shells that aren't named, such as most elements' outer s, or in no orbital, as between the atoms. At the Fermi level it is so large that the named shells are a poor description. Most metals' empty p shells aren't projected on, so their neighbours' counts and shares take in part of that weight.", "The remaining notes are on the crystal's structure and ground state.", "Learned potentials relaxed some other structures of this formula and put them higher, and DFT didn't calculate them, so one may still be lower."]}, "run_times": {"this_property": ["Our DFT code, r²SCAN single point with density of states, 2 runs (16 atoms, 144 k-points, 1,008-point k-mesh for the density of states): 32 to 36 s each on 16 vCPUs (AMD EPYC).", "Of these, the runs added for the analysis of the shells (methods run: r²SCAN) used 9.6 vCPU-minutes.", "Of these, the runs added for the analysis of the Fermi level (methods run: r²SCAN) used 8.5 vCPU-minutes.", "A calculation may also rest on runs that weren't added for it."]}}